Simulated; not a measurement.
{"formula": "IrGa", "space_group": "Pm-3m", "property": "surface energy and work function", "of": {"face": "(1 1 0)", "termination": "IrGa, with IrGa at 2.14 Å beneath it as cut"}, "method": {"name": "r²SCAN on a slab", "program": "dft", "known_error": "In our r²SCAN tests, work functions were 0.2 eV too low on average and up to 0.7 (37 faces of 16 crystals), and five elements' mean surface energies within 21% of measurement; compounds' are untested."}, "notes": ["The surface stress is rough: in our test on one face of a metal, it went from 0.8 to 1.9 N/m with the mesh and the thickness.", "The cut breaks 30.9 Ir–Ga (2.62 Å), 15.4 Ga–Ga (3.03 Å) and 15.4 Ir–Ir (3.03 Å) bonds per nm², for the two new faces together.", "The slab is bare and stoichiometric. A learned potential (PET-OMat) chose its cut and starting positions, from which r²SCAN relaxed it. A reconstruction may have been missed, and no other thickness was tried.", "The values leave out spin–orbit coupling.", "The remaining notes are on the crystal's structure and ground state.", "A real form can lie above another if it is made at high pressure or temperature. DFT can also misrank two forms, as r²SCAN puts rutile above anatase, and hcp Co above bcc."], "structure": {"cell": {"a": 3.026}, "sites": [["Ir", "1a", 0, 0, 0], ["Ga", "1b", 0.5, 0.5, 0.5]], "relaxed_in": "r²SCAN", "starting_structure": "a measured one from the Crystallography Open Database", "slab": {"atoms": 14, "thickness_A": 15.0, "surface_cell": {"a": 3.03, "b": 4.28, "gamma": 90.0}}}, "values": {"surface_energy_J_per_m2": 1.16, "work_function_eV": 5.05, "tensile_surface_stress_averaged_over_directions_N_per_m": 6.5, "outer_atoms_move_out_from_slab_middle_A": {"Ir": -0.13, "Ga": 0.22}}, "ground_state": {"method": "r²SCAN", "program": "dft", "energy_above_hull_meV_per_atom": 11, "magnetic_order": "none"}, "notes_on_the_results": {"notes": ["The remaining notes are on the crystal's structure and ground state.", "The crystal lies 11 meV per atom above another structure of this formula, one built by analogy with a form of ZrIr, in space group C2/m."]}, "run_times": {"this_property": ["The learned potential PET-OMat, first guess at the structure, which DFT may not use (2 atoms): 8 s on 4 vCPUs (Intel Xeon).", "The learned potential PET-OMat, screening and relaxations of candidate slabs, 3 runs (at most 112 atoms): from 22 s (1 face) to 46 s (7 faces) on 16 vCPUs, summing to 93 s.", "r²SCAN relaxation in a fixed cell (14 atoms, 108 k-points, cell with vacuum, 4 steps): 59 s on 4 vCPUs (Intel Xeon Platinum 8488C).", "r²SCAN relaxation in a fixed cell, 4 runs (cell with vacuum): from 18 s (20 atoms, 81 k-points, 4 steps) to 40 s (36 atoms, 45 k-points, 5 steps) on 16 vCPUs (AMD EPYC), summing to 1.9 min.", "r²SCAN single point, 5 runs: from 12 s (4 atoms, 3,718 k-points) to 59 s (4 atoms, 3,952 k-points) on 4 vCPUs, summing to 2.6 min.", "r²SCAN single point, 4 runs (cell with vacuum): from 16 s (18 atoms, 169 k-points) to 57 s (36 atoms, 104 k-points) on 16 vCPUs (AMD EPYC), summing to 2.3 min.", "Together these used 1.8 vCPU-hours.", "These runs were for 5 cuts of its faces together."]}}